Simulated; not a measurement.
{"formula": "LaPtGa", "space_group": "Pnma", "property": "surface energy and work function", "of": {"face": "(1 0 0)", "termination": "La, with Ga at 1.00 Å beneath it as cut"}, "method": {"name": "r²SCAN on a slab", "program": "our DFT code", "known_error": "In our r²SCAN tests, work functions were 0.2 eV too low on average and up to 0.7 (37 faces of 16 crystals), and five elements' mean surface energies within 21% of measurement; compounds' are untested."}, "notes": ["The surface stress is rough: in our test on one face of a metal, it went from 0.8 to 1.9 N/m with the mesh and the thickness.", "The cut breaks 16.9 La–Ga (3.20 to 3.38 Å), 11.2 La–La (3.74 to 3.82 Å), 11.2 La–Pt (3.28 Å) and 5.6 Pt–Ga (2.76 Å) bonds per nm², for the two new faces together.", "The slab is bare and stoichiometric. A learned potential (PET-OMat) chose its cut and starting positions, from which r²SCAN relaxed it. A reconstruction may have been missed, and no other thickness was tried.", "The values leave out spin–orbit coupling."], "caution": "The crystal's structure or ground state is in some doubt; see the notes after the results.", "values": {"surface_energy_J_per_m2": 1.14, "work_function_eV": 2.41, "tensile_surface_stress_averaged_over_directions_N_per_m": 1.3, "outer_atoms_move_out_from_slab_middle_A": {"La": -0.21}}, "structure": {"cell": {"a": 7.28, "b": 4.54, "c": 7.839}, "sites": [["La", "4c", 0.0244, 0.25, 0.1948], ["Pt", "4c", 0.2848, 0.25, 0.9002], ["Ga", "4c", 0.1623, 0.25, 0.5746]], "relaxed_in": "r²SCAN", "starting_structure": "a calculated one from the Materials Project", "slab": {"atoms": 24, "thickness_A": 14.6, "surface_cell": {"a": 4.54, "b": 7.84, "gamma": 90.0}}}, "ground_state": {"method": "r²SCAN", "program": "our DFT code", "energy_above_hull_meV_per_atom": 0, "magnetic_order": "none"}, "notes_on_the_results": {"notes": ["The remaining notes are on the crystal's structure and ground state.", "Only estimates put some other structures of this formula higher, so one may still be lower. They rest partly on a stored DFT result in ABINIT's r²SCAN, shifted by a fit to the scale of our DFT code's r²SCAN, and partly on a structure that a learned potential relaxed, and DFT didn't."]}, "run_times": {"this_property": ["The learned potential PET-OMat, first guess at the structure, which DFT may not use (12 atoms): 11 s on 4 vCPUs (AMD EPYC).", "The learned potential PET-OMat, screening and relaxations of candidate slabs, 3 runs (at most 112 atoms): from 41 s (1 face) to 5.2 min (13 faces) on 16 vCPUs (AMD EPYC), summing to 6.6 min.", "Our DFT code, r²SCAN relaxation in a fixed cell, 4 runs (24 atoms, cell with vacuum): from 37 s (40 k-points, 5 steps) to 50 s (32 k-points, 7 steps) on 16 vCPUs (AMD EPYC), summing to 2.8 min.", "Our DFT code, r²SCAN single point, 7 runs: from 18 s (12 atoms, 756 k-points) to 48 s (24 atoms, 96 k-points, cell with vacuum) on 16 vCPUs (AMD EPYC), summing to 3.8 min.", "Together these used 3.5 vCPU-hours.", "These runs were for 4 cuts of its faces together."]}}